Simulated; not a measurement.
{"material": "amorphous Al₀.₉Mg₀.₁O₁.₄₅ on SiGe", "family": "amorphous insulators on silicon, germanium and other cubic channels", "design": {"channel": "SiGe", "host": "Al", "guest": "Mg", "share": 0.1, "nitrogen": 0}, "what": "one cell of amorphous Al₀.₉Mg₀.₁O₁.₄₅", "formula": "Al46Mg5O74", "method": "Quenched from the melt with the learned potential PET-MAD, which also gave the vibrations, and relaxed with its cell in r²SCAN (our DFT code). The gap with vibrations is from one snapshot, so its difference from the gap at rest is noisy. A gap is at Γ. It passes over one filled level for every 20 anions, and up to as many empty ones that are spread over fewer than ten atoms. Our DFT code is version 0.2.0, and VASP is version 6.6.1, in our patched build r10. PET-MAD gives forces in two ways, as the gradient of its energy and by a quicker direct prediction, which needn't agree with it. This cell was quenched with the gradient, and the glasses in the method's own check against measurements with the direct forces. The optical permittivity is from r²SCAN in VASP.", "check_against_measurements": {"summary": "This method failed its check, against internal photoemission from one group on 12 channels and photoemission from seven groups on silicon. Between channels, a change in the insulator's conduction edge over the channel's valence edge was 0.68 eV off (root mean square), where 0.5 was allowed and predicting no change gives 0.70. A change of insulator was 0.69 eV off for electrons, against 0.64, and 0.87 for holes, against 0.92. Without silica, both were about twice as far off as predicting no change. Against internal photoemission, the conduction edges of insulators other than silica lay 0.5 eV too low on silicon, on average, and 0.5 eV too high on germanium. Barriers for holes were 0.7 eV too high on average, and Al₂O₃'s and HfO₂'s on silicon 0.9 to 2.3 eV too high. Nine of the alloy channels weren't compared, SiGe among them. The channel's gap, which the barrier for electrons subtracts, is unchecked, as are the density, the permittivity and the bonds.", "properties": {}}, "caveats": ["By our own rule, a cell is partly crystallised if its cations' strongest Bragg peak is over half a perfect crystal's. Glassy ones have 0.15 to 0.4 of it, and some lie between.", "The hybrid's gaps of these glasses can miss those of real films by about 2 eV either way. Silica's is 9.9 eV against a measured 8.9 (Afanas'ev and Stesmans, 2000)."], "quench_ps": 14.4, "partly_crystallised": false, "density_g_cm3": 3.221, "optical_permittivity_zz": 2.826, "gap_ev": {"r2scan": 4.702, "hse06": 5.761, "dielectric_dependent_pbe0": 7.566, "dielectric_dependent_pbe0_with_vibrations": 7.161}, "cations": {"Al": {"anions_around": 4.674, "median_bond_angstrom": 1.819}, "Mg": {"anions_around": 4.8, "median_bond_angstrom": 2.032}}, "largest_force_left_ev_angstrom": 0.027, "structure_from_learned_potential": {"lattice_angstrom": [[10.963, 0.0, 0.0], [0.0, 10.963, 0.0], [0.0, 0.0, 10.963]], "sites_fractional": [["O", 0.3674, 0.4607, 0.0358], ["O", 0.7077, 0.8018, 0.4206], ["O", 0.0179, 0.4092, 0.4275], ["O", 0.5341, 0.2941, 0.9657], ["Al", 0.6472, 0.5558, 0.6873], ["O", 0.1976, 0.2281, 0.0245], ["Al", 0.3811, 0.6612, 0.7204], ["O", 0.897, 0.3279, 0.677], ["Al", 0.4398, 0.5468, 0.9198], ["O", 0.5411, 0.6434, 0.7701], ["O", 0.9797, 0.7665, 0.0213], ["O", 0.1739, 0.8143, 0.8373], ["Al", 0.5651, 0.0727, 0.4339], ["O", 0.7425, 0.1823, 0.834], ["Al", 0.1876, 0.3884, 0.4461], ["O", 0.5283, 0.1262, 0.8136], ["Al", 0.9476, 0.063, 0.01], ["Al", 0.2497, 0.5292, 0.1223], ["Al", 0.4934, 0.3005, 0.808], ["Al", 0.4505, 0.5352, 0.4575], ["Al", 0.2621, 0.3777, 0.7397], ["Mg", 0.1839, 0.1232, 0.5385], ["Al", 0.9348, 0.0167, 0.5486], ["Al", 0.971, 0.5743, 0.4346], ["O", 0.3397, 0.6377, 0.1959], ["Al", 0.2899, 0.7862, 0.1951], ["Al", 0.9941, 0.0978, 0.3007], ["O", 0.8666, 0.7991, 0.2329], ["Al", 0.8042, 0.9099, 0.3404], ["O", 0.8528, 0.3666, 0.2152], ["O", 0.3783, 0.8744, 0.3002], ["Al", 0.8407, 0.3166, 0.0626], ["O", 0.1544, 0.6048, 0.0153], ["O", 0.9491, 0.2197, 0.983], ["Mg", 0.5258, 0.6125, 0.1778], ["O", 0.0551, 0.2333, 0.238], ["Al", 0.1643, 0.6529, 0.8525], ["Al", 0.6042, 0.7876, 0.827], ["O", 0.3276, 0.8663, 0.0617], ["O", 0.7275, 0.6998, 0.6179], ["O", 0.3363, 0.6655, 0.8834], ["O", 0.9716, 0.159, 0.4726], ["Al", 0.8566, 0.6357, 0.2254], ["Al", 0.4811, 0.3633, 0.1023], ["O", 0.2571, 0.0768, 0.1707], ["O", 0.9551, 0.9108, 0.4244], ["O", 0.7574, 0.3343, 0.4675], ["O", 0.2491, 0.8213, 0.5073], ["O", 0.8318, 0.5939, 0.0731], ["O", 0.2154, 0.6055, 0.6941], ["O", 0.2521, 0.2559, 0.3849], ["Al", 0.2175, 0.0652, 0.0108], ["Al", 0.906, 0.3053, 0.5142], ["O", 0.5767, 0.5687, 0.9957], ["O", 0.1763, 0.3549, 0.6045], ["O", 0.6419, 0.902, 0.7275], ["O", 0.4026, 0.6475, 0.5644], ["O", 0.0101, 0.007, 0.1532], ["O", 0.3133, 0.0154, 0.8898], ["Al", 0.2989, 0.0159, 0.3103], ["O", 0.4766, 0.3674, 0.4548], ["Al", 0.6862, 0.6424, 0.4569], ["Al", 0.3781, 0.0899, 0.7664], ["Al", 0.861, 0.8269, 0.9248], ["O", 0.0559, 0.008, 0.6527], ["Al", 0.6147, 0.3279, 0.544], ["Mg", 0.0294, 0.4531, 0.7032], ["O", 0.5012, 0.8462, 0.9267], ["Al", 0.9914, 0.5899, 0.0109], ["O", 0.6124, 0.5159, 0.5371], ["O", 0.0003, 0.5996, 0.8395], ["O", 0.5928, 0.1659, 0.5632], ["O", 0.2783, 0.521, 0.4373], ["O", 0.7743, 0.4, 0.942], ["O", 0.54, 0.6514, 0.3688], ["O", 0.5236, 0.9051, 0.5069], ["Mg", 0.6996, 0.3539, 0.2964], ["O", 0.4107, 0.0951, 0.3914], ["Al", 0.0126, 0.4022, 0.2282], ["Al", 0.4247, 0.253, 0.3495], ["Al", 0.6814, 0.8603, 0.579], ["Al", 0.0047, 0.8462, 0.1582], ["O", 0.8098, 0.587, 0.3737], ["O", 0.9283, 0.8207, 0.7732], ["O", 0.5733, 0.0419, 0.0783], ["Al", 0.2323, 0.6545, 0.5289], ["Al", 0.0801, 0.3143, 0.9634], ["O", 0.7783, 0.9929, 0.5653], ["Al", 0.7303, 0.5627, 0.9487], ["O", 0.155, 0.0142, 0.3879], ["O", 0.0021, 0.4264, 0.0508], ["Al", 0.5009, 0.897, 0.0753], ["O", 0.3246, 0.041, 0.6246], ["O", 0.7759, 0.5411, 0.7801], ["O", 0.9994, 0.5702, 0.2553], ["Al", 0.2196, 0.2481, 0.1957], ["Al", 0.5422, 0.8277, 0.337], ["O", 0.3857, 0.2769, 0.1963], ["Al", 0.1123, 0.8467, 0.4118], ["O", 0.4043, 0.4539, 0.7876], ["O", 0.3861, 0.8258, 0.7255], ["Al", 0.0645, 0.9204, 0.7884], ["O", 0.5974, 0.2003, 0.3156], ["O", 0.181, 0.4149, 0.2112], ["Mg", 0.6709, 0.0791, 0.7055], ["O", 0.0865, 0.6868, 0.4552], ["Al", 0.3352, 0.846, 0.8893], ["O", 0.7367, 0.7308, 0.901], ["O", 0.1358, 0.3892, 0.8357], ["O", 0.6223, 0.3678, 0.7142], ["Al", 0.3734, 0.8942, 0.5819], ["O", 0.0779, 0.0176, 0.9233], ["O", 0.6307, 0.974, 0.3147], ["Al", 0.6751, 0.0982, 0.2071], ["Al", 0.884, 0.6608, 0.721], ["O", 0.346, 0.2449, 0.7585], ["O", 0.5631, 0.79, 0.1767], ["O", 0.7289, 0.1991, 0.0891], ["Al", 0.6311, 0.1535, 0.9587], ["O", 0.9431, 0.5745, 0.5981], ["O", 0.8288, 0.0635, 0.2829], ["O", 0.1375, 0.8134, 0.2456], ["O", 0.8269, 0.971, 0.9727], ["O", 0.5741, 0.4411, 0.2062], ["Al", 0.7775, 0.3335, 0.7911]]}, "structure_after_r2scan": {"lattice_angstrom": [[10.891, -0.03, -0.114], [-0.03, 11.031, -0.017], [-0.114, -0.017, 10.928]], "sites_fractional": [["O", 0.3666, 0.4613, 0.0371], ["O", 0.7082, 0.8021, 0.4212], ["O", 0.0174, 0.4086, 0.4276], ["O", 0.5324, 0.2914, 0.9681], ["Al", 0.6461, 0.5579, 0.6866], ["O", 0.1973, 0.2297, 0.0235], ["Al", 0.3796, 0.6637, 0.7201], ["O", 0.8978, 0.3287, 0.6787], ["Al", 0.4389, 0.545, 0.9206], ["O", 0.5403, 0.6432, 0.7698], ["O", 0.9792, 0.7677, 0.0197], ["O", 0.1742, 0.8148, 0.8395], ["Al", 0.5673, 0.0735, 0.4336], ["O", 0.7423, 0.1847, 0.8359], ["Al", 0.1881, 0.3876, 0.4463], ["O", 0.5286, 0.1244, 0.8147], ["Al", 0.945, 0.0647, 0.0068], ["Al", 0.2496, 0.5284, 0.124], ["Al", 0.4938, 0.2987, 0.8086], ["Al", 0.4497, 0.5352, 0.4573], ["Al", 0.2616, 0.3734, 0.7423], ["Mg", 0.1845, 0.1234, 0.5353], ["Al", 0.936, 0.0172, 0.5488], ["Al", 0.9705, 0.573, 0.4335], ["O", 0.3396, 0.6373, 0.199], ["Al", 0.2889, 0.7843, 0.1947], ["Al", 0.9965, 0.0984, 0.2984], ["O", 0.8665, 0.7996, 0.2317], ["Al", 0.8043, 0.9086, 0.3399], ["O", 0.8524, 0.368, 0.2141], ["O", 0.3784, 0.8743, 0.2999], ["Al", 0.8404, 0.3167, 0.0616], ["O", 0.1557, 0.6066, 0.0162], ["O", 0.9484, 0.2208, 0.982], ["Mg", 0.5265, 0.6126, 0.1789], ["O", 0.0539, 0.2343, 0.2368], ["Al", 0.1651, 0.6543, 0.8524], ["Al", 0.6029, 0.7879, 0.8267], ["O", 0.3302, 0.8621, 0.0621], ["O", 0.728, 0.7006, 0.6182], ["O", 0.3374, 0.6646, 0.8832], ["O", 0.9748, 0.1595, 0.4749], ["Al", 0.858, 0.637, 0.2239], ["Al", 0.4794, 0.3621, 0.1034], ["O", 0.2552, 0.0766, 0.1694], ["O", 0.9546, 0.9083, 0.4282], ["O", 0.7581, 0.334, 0.4684], ["O", 0.2496, 0.8215, 0.5055], ["O", 0.8345, 0.5941, 0.0712], ["O", 0.2137, 0.6107, 0.6924], ["O", 0.2516, 0.2552, 0.3861], ["Al", 0.2168, 0.0687, 0.0087], ["Al", 0.9081, 0.3046, 0.5157], ["O", 0.5772, 0.5686, 0.9971], ["O", 0.1762, 0.3566, 0.6049], ["O", 0.6433, 0.9011, 0.7283], ["O", 0.4029, 0.6471, 0.5648], ["O", 0.007, 0.0079, 0.1512], ["O", 0.3132, 0.0153, 0.8911], ["Al", 0.2979, 0.014, 0.3086], ["O", 0.4754, 0.3671, 0.4559], ["Al", 0.6871, 0.6427, 0.4565], ["Al", 0.3773, 0.0879, 0.767], ["Al", 0.8602, 0.8275, 0.9212], ["O", 0.0585, 0.0074, 0.6539], ["Al", 0.6157, 0.3276, 0.5446], ["Mg", 0.03, 0.4567, 0.703], ["O", 0.5032, 0.8465, 0.9281], ["Al", 0.9924, 0.5907, 0.0097], ["O", 0.6142, 0.516, 0.536], ["O", 0.0012, 0.6008, 0.8382], ["O", 0.5948, 0.1663, 0.5637], ["O", 0.2768, 0.5207, 0.4369], ["O", 0.7713, 0.4005, 0.942], ["O", 0.5386, 0.6522, 0.3703], ["O", 0.5242, 0.9036, 0.5071], ["Mg", 0.7006, 0.3547, 0.2965], ["O", 0.4109, 0.0945, 0.3907], ["Al", 0.0128, 0.4031, 0.2279], ["Al", 0.4237, 0.2518, 0.3509], ["Al", 0.6834, 0.8609, 0.5801], ["Al", 0.003, 0.8486, 0.1559], ["O", 0.8089, 0.5889, 0.3708], ["O", 0.9277, 0.8198, 0.7707], ["O", 0.5748, 0.0403, 0.0792], ["Al", 0.2321, 0.6551, 0.5266], ["Al", 0.0789, 0.3162, 0.9629], ["O", 0.7792, 0.994, 0.5672], ["Al", 0.7298, 0.5625, 0.9476], ["O", 0.1525, 0.0145, 0.3841], ["O", 0.0019, 0.4275, 0.0496], ["Al", 0.5025, 0.8956, 0.0775], ["O", 0.326, 0.04, 0.6229], ["O", 0.7761, 0.5411, 0.7795], ["O", 0.0001, 0.5694, 0.2563], ["Al", 0.2182, 0.2481, 0.1959], ["Al", 0.5422, 0.8279, 0.3389], ["O", 0.3846, 0.2767, 0.1972], ["Al", 0.1108, 0.8457, 0.4113], ["O", 0.404, 0.4501, 0.7898], ["O", 0.3861, 0.8266, 0.7262], ["Al", 0.0648, 0.9199, 0.7886], ["O", 0.598, 0.2002, 0.3152], ["O", 0.1817, 0.4146, 0.2122], ["Mg", 0.6722, 0.078, 0.7075], ["O", 0.0849, 0.6871, 0.4542], ["Al", 0.3359, 0.8465, 0.8905], ["O", 0.7365, 0.7294, 0.8999], ["O", 0.1358, 0.39, 0.8362], ["O", 0.6206, 0.3671, 0.714], ["Al", 0.3749, 0.8944, 0.5817], ["O", 0.0762, 0.0188, 0.9225], ["O", 0.6311, 0.9747, 0.3166], ["Al", 0.6764, 0.0983, 0.2087], ["Al", 0.8833, 0.6607, 0.7189], ["O", 0.3443, 0.2414, 0.76], ["O", 0.5652, 0.7894, 0.1792], ["O", 0.7309, 0.1978, 0.0904], ["Al", 0.6311, 0.1519, 0.9596], ["O", 0.9415, 0.5744, 0.5963], ["O", 0.8305, 0.0621, 0.285], ["O", 0.1366, 0.8138, 0.2447], ["O", 0.8248, 0.9711, 0.9661], ["O", 0.5727, 0.4418, 0.2085], ["Al", 0.7776, 0.3341, 0.7913]]}, "run_times": ["r²SCAN and HSE06 on the channel's crystal in our DFT code (8 atoms): 40 s on 16 vCPUs (AMD EPYC).", "melt and quench of the insulator on the channel with PET-MAD, 10 runs (251 atoms): 583 to 1,662 s each on 16 vCPUs (AMD EPYC, Intel Xeon).", "r²SCAN relaxation of the stack in our DFT code, 10 runs (251 atoms): 136 to 243 s each on 16 vCPUs (AMD EPYC, Intel Xeon).", "melt, quench and vibrations of the glass with PET-MAD, on its energy's gradient, 6 runs (125 atoms): 2,507 to 2,859 s each on 4 vCPUs (Intel Xeon).", "r²SCAN relaxation of the glass in our DFT code, 6 runs (125 atoms): 58 to 301 s each on 16 vCPUs (AMD EPYC, Intel Xeon).", "levels of the glass in our DFT code, once with HSE06 and twice with dielectric-dependent PBE0, 6 runs (125 atoms): 125 to 426 s each on 16 vCPUs (AMD EPYC, Intel Xeon)."]}